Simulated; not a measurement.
{"formula": "FeCoNi3", "space_group": "Cmcm", "property": "Bader charges", "method": {"name": "r²SCAN, with Bader's analysis of the density", "program": "our DFT code", "known_error": "In our tests on over 100 crystals, our DFT code's and VASP's mean charges of an element differed by 0.01 e in the median, and by about 0.3 e at most, in perchlorates, where our DFT code's match a calculation with all the electrons."}, "notes": ["A Bader charge is not an oxidation state: in a salt it's usually smaller, and in an alloy it also counts how the atoms share the space.", "Our own script averages the atoms' charges, and gives any maximum of the density on a bond between two like atoms of a non-metal or metalloid to those atoms.", "Electrons between the atoms, as in an electride, count as an atom's unless the density has a maximum there.", "The remaining notes are on the crystal's structure and ground state.", "r²SCAN puts the magnetic metals Cr, Fe and Co too low in energy beside many of their compounds, so one that has been made can seem unstable, most of all where that element is among its competing phases.", "r²SCAN can give a metal moments that are too large, or that the real one lacks, and can choose the wrong order."], "values": {"mean_charges_e": {"Fe": 0.46, "Co": 0.09, "Ni": -0.18}, "mean_basin_volumes_Å3": {"Fe": 10.2, "Co": 10.7, "Ni": 11.1}}, "structure": {"cell": {"a": 3.563, "b": 17.365, "c": 3.497}, "sites": [["Fe", "4c", 0, 0.1496, 0.25], ["Co", "4c", 0, 0.9508, 0.25], ["Ni", "4c", 0, 0.3508, 0.25], ["Ni", "4c", 0, 0.5494, 0.25], ["Ni", "4c", 0, 0.7496, 0.25]], "relaxed_in": "r²SCAN", "starting_structure": "a calculated one from the Alexandria database"}, "ground_state": {"method": "r²SCAN", "program": "our DFT code", "energy_above_hull_meV_per_atom": 25, "magnetic_order": "ferromagnetic"}, "run_times": {"this_property": ["Our DFT code, r²SCAN single point with Bader charges (10 atoms, 800 k-points, spin-polarised): 51 s on 16 vCPUs (AMD EPYC)."]}}